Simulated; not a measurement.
{"formula": "Mg2P2O7", "space_group": "C2/m", "property": "Seebeck coefficient against doping and temperature", "of": {"carriers": "electrons"}, "method": {"name": "Boltzmann equation at a constant relaxation time, on HSE06's bands with spin–orbit coupling, as our own script fitted them to its levels and r²SCAN's", "program": "The DFT code and BoltzTraP2 26.3.1"}, "notes": ["BoltzTraP2 interpolated the bands from 240 k-points that symmetry leaves distinct, and misses further points near the edges by about 1 meV.", "Each mass is that of one parabolic band with as many electrons and the same conductivity or Seebeck coefficient.", "The values without an axis are for grains of all orientations side by side. In so low a symmetry the axes are the conductivity's principal ones, which are found anew at each doping and temperature.", "While one sign of carrier conducts, the coefficient depends on how the relaxation time changes with energy, and not on its length. The second set of values has scattering in proportion to the density of states, which in doped crystals missed measurements by more, nearly always falling short, and sometimes had the wrong sign.", "The highest power factor is sought among the dopings of 10¹⁷ to 10²¹ per cm³ that give the coefficient the carriers' own sign, and leave the Fermi level within 0.5 eV of the gap.", "Doping only moves the Fermi level in the static crystal's bands, which is crude at 10²¹ per cm³. Phonon drag and polarons are left out, and whether the crystal can be so doped or so heated isn't calculated.", "The remaining notes are on the crystal's structure and ground state.", "The gap in r²SCAN is typically 20 to 30% too narrow, by our tests."], "caution": "Some of these results are doubtful; see the notes after them.", "values": {"net_doping_per_cm3": [1e+18, 1e+19, 1e+20, 1e+21], "seebeck_coefficient_microvolt_per_K": {"300 K": [-395, -206, -64, null], "600 K": [-486, -290, -118, null], "900 K": [-539, -342, -159, null]}, "seebeck_coefficient_with_scattering_by_density_of_states_microvolt_per_K": {"300 K": [-346, -163, -42, null], "600 K": [-437, -244, -84, null], "900 K": [-490, -294, -118, null]}, "seebeck_coefficient_by_axis_microvolt_per_K": {"best conducting": {"300 K": [-395, -206, -64, null], "600 K": [-486, -290, -118, null], "900 K": [-538, -342, -159, null]}, "second": {"300 K": [-395, -206, -65, null], "600 K": [-486, -291, -118, null], "900 K": [-539, -342, -160, null]}, "third": {"300 K": [-395, -205, -64, null], "600 K": [-485, -290, -118, null], "900 K": [-538, -342, -159, null]}}, "conductivity_over_relaxation_time_1e18_per_ohm_m_s": {"300 K": [0.06, 0.59, 5.7, null], "600 K": [0.058, 0.58, 5.7, null], "900 K": [0.057, 0.57, 5.6, null]}, "conductivity_over_relaxation_time_by_axis_1e18_per_ohm_m_s": {"best conducting": {"300 K": [0.062, 0.62, 6.0, null], "600 K": [0.061, 0.61, 5.9, null], "900 K": [0.059, 0.59, 5.8, null]}, "second": {"300 K": [0.06, 0.6, 5.8, null], "600 K": [0.059, 0.59, 5.8, null], "900 K": [0.058, 0.58, 5.7, null]}, "third": {"300 K": [0.056, 0.56, 5.4, null], "600 K": [0.055, 0.55, 5.4, null], "900 K": [0.054, 0.54, 5.3, null]}}, "fermi_level_above_the_conduction_band_bottom_eV": {"300 K": [-0.05, 0.02, 0.16, null], "600 K": [-0.16, -0.04, 0.15, null], "900 K": [-0.29, -0.11, 0.12, null]}, "conductivity_mass_in_electron_masses": {"300 K": [0.47, 0.48, 0.49, null], "600 K": [0.48, 0.48, 0.5, null], "900 K": [0.49, 0.49, 0.5, null]}, "seebeck_mass_in_electron_masses": {"300 K": [0.47, 0.47, 0.47, null], "600 K": [0.47, 0.47, 0.48, null], "900 K": [0.47, 0.47, 0.48, null]}, "highest_power_factor_over_relaxation_time_1e10_W_per_m_K2_s": {"300 K": 2.9, "600 K": 8.0, "900 K": 14}, "doping_at_that_power_factor_per_cm3": {"300 K": 3e+19, "600 K": 8e+19, "900 K": 1e+20}, "seebeck_coefficient_at_that_power_factor_microvolt_per_K": {"300 K": -129, "600 K": -132, "900 K": -136}, "gap_of_these_bands_eV": 7.5}, "structure": {"cell": {"a": 6.462, "b": 8.288, "c": 4.507, "beta": 103.66}, "sites": [["Mg", "4g", 0, 0.3121, 0], ["P", "4i", 0.2198, 0, 0.4065], ["O", "2c", 0, 0, 0.5], ["O", "4i", 0.3811, 0, 0.7131], ["O", "8j", 0.2264, 0.1524, 0.2203]], "relaxed_in": "r²SCAN", "starting_structure": "a calculated one from the Materials Project"}, "ground_state": {"method": "r²SCAN", "program": "dft", "energy_above_hull_meV_per_atom": 0, "magnetic_order": "none"}, "notes_on_the_results": {"notes": ["The bands are r²SCAN's, corrected by a fit to HSE06's own levels at 60 k-points. Near the edges the fit misses a point that is left out of it by about 2 meV, on average.", "The bands have a gap of 7.50 eV, against a gap of 6.34 eV in r²SCAN with spin–orbit coupling.", "Within 0.3 eV of their bottom, the conduction bands have minima at Γ (one valley).", "A null Seebeck coefficient at one doping is where the Fermi level would lie over 0.5 eV beyond the gap, which wasn't calculated."], "on_the_method": {"known_error": "In our only tests with gaps over 1 eV in r²SCAN, on three oxides and TiCoSb, whose gaps reach 2.2 eV, it fell short of all 14 measured coefficients, typically by a third."}}, "run_times": {"this_property": ["r²SCAN+SOC single point with band energies, 5 runs (11 atoms, 80 k-points): from 7 s (bands at 17 k-points) to 17 s (bands at 127 k-points) on 16 vCPUs (AMD EPYC), summing to 50 s.", "Gaussian-process model of a hybrid's correction to the bands, 3 runs: 1 to 2 s each on 4 vCPUs (Intel Xeon), summing to 5 s.", "HSE06+SOC single point with band energies, 2 runs (11 atoms, 48 k-points, light settings): 61 s (bands at 19 k-points) and 62 s (bands at 24 k-points) on 16 vCPUs (AMD EPYC).", "BoltzTraP2, band interpolation and Boltzmann transport (11 atoms, 6 bands, 240 irreducible k-points): 8 s on 4 vCPUs (Intel Xeon).", "BoltzTraP2, band interpolation and search for valleys (11 atoms, 6 bands, 240 irreducible k-points): 3 s on 4 vCPUs (Intel Xeon).", "Together these used 47 vCPU-minutes."]}}